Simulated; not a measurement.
{"formula": "RbMoO2F3", "space_group": "Imma", "property": "Bader charges", "method": {"name": "r²SCAN, with Bader's analysis of the density", "program": "our DFT code", "known_error": "In our tests on over 100 crystals, our DFT code's and VASP's mean charges of an element differed by 0.01 e in the median, and by about 0.3 e at most, in perchlorates, where our DFT code's match a calculation with all the electrons."}, "notes": ["Sites are numbered by element in the order of the structure's list, and are given only where an element's atoms differ by 0.05 e or more.", "A Bader charge is not an oxidation state: in a salt it's usually smaller, and in an alloy it also counts how the atoms share the space.", "Our own script averages the atoms' charges, and gives any maximum of the density on a bond between two like atoms of a non-metal or metalloid to those atoms.", "The remaining notes are on the crystal's structure and ground state.", "In a wide-gap oxide of Ti, V, Nb, Ta, Mo or W, the gap in r²SCAN is typically 0 to 15% below the measured edge of absorption, by our tests."], "structure": {"cell": {"a": 5.518, "b": 6.337, "c": 13.496}, "sites": [["Rb", "4e", 0, 0.25, 0.6359], ["Mo", "4e", 0, 0.25, 0.1279], ["O", "8i", 0.2395, 0.25, 0.0493], ["F", "4c", 0.25, 0.25, 0.25], ["F", "8h", 0, 0.0428, 0.8377]], "relaxed_in": "r²SCAN", "starting_structure": "a calculated one from the Open Quantum Materials Database"}, "values": {"mean_charges_e": {"Rb": 0.94, "Mo": 2.91, "O": -0.85, "F": -0.71}, "charges_of_unlike_sites_e": {"F1": -0.77, "F2": -0.69}, "mean_basin_volumes_Å3": {"Rb": 27.4, "Mo": 9.0, "O": 18.3, "F": 15.0}}, "ground_state": {"method": "r²SCAN", "program": "our DFT code", "energy_above_hull_meV_per_atom": 0, "magnetic_order": "none"}, "run_times": {"this_property": ["Our DFT code, r²SCAN single point with Bader charges (14 atoms, 160 k-points): 42 s on 4 vCPUs (Intel Xeon)."]}}